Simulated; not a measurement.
{"formula": "GeSi3", "space_group": "P-4m2", "property": "phonon-limited carrier mobility", "of": {"carriers": "holes"}, "method": {"name": "Iterated Boltzmann equation with all phonons and electron–phonon matrix elements in PBEsol at the structure given, dipoles and quadrupoles included, on bands that our own script fitted to HSE06's, with spin–orbit coupling in the bands but not in the permittivities", "program": "ABINIT 10.8.3, and our DFT code for HSE06's bands", "known_error": "It leaves out defects, dopants and two-phonon scattering, and in our tests on ten mobilities it gave 0.7 to 3.2 times the measured value, and typically 1.7 times."}, "notes": ["The mobility is the ordered model's. Order can split the bands' edges, and scattering by disorder is left out, so the disordered alloy's may be several times lower.", "The conductivity mass is the harmonic mean over three axes.", "Values without an axis are means over directions.", "The acoustic phonons' share is that of the resistivity's mean over directions, on the coarser mesh of wavevectors."], "structure": {"cell": {"a": 3.885, "c": 5.493}, "sites": [["Ge", "1a", 0, 0, 0], ["Si", "1c", 0.5, 0.5, 0.5], ["Si", "2g", 0, 0.5, 0.2549]], "relaxed_in": "r²SCAN", "starting_structure": "an ordered model of a disordered alloy, made by putting other elements into a structure from the Materials Project or the Crystallography Open Database and relaxing it with the learned potential PET-OMat"}, "values": {"drift_mobility_300K_cm2_per_V_s": 1100, "drift_mobility_by_axis_300K_cm2_per_V_s": {"a": 1100, "c": 1100}, "weighted_mobility_300K_cm2_per_V_s": 370, "diffusion_coefficient_300K_cm2_per_s": 28, "momentum_relaxation_time_300K_fs": 240, "acoustic_branches_share_of_resistance_to_nearest_5_percent": 40, "conductivity_mass_300K_in_electron_masses": 0.37, "conductivity_mass_by_axis_300K_in_electron_masses": {"a": 0.36, "c": 0.39}, "density_of_states_mass_of_all_valleys_300K_in_electron_masses": 0.48, "effective_density_of_states_300K_1e19_per_cm3": 0.83, "modelled_seebeck_coefficient_at_1e18_per_cm3_300K_microvolt_per_K": 360, "modelled_highest_power_factor_300K_microwatt_per_cm_K2": 47, "electronic_permittivity": 12.2, "static_permittivity": 12.2}, "ground_state": {"method": "r²SCAN", "program": "our DFT code", "energy_above_hull_meV_per_atom": 8, "magnetic_order": "none"}, "notes_on_the_results": {"notes": ["The holes lie in one valley at Γ. The band nearest the gap holds 90% of the holes, and the next bands hold the rest.", "The permittivities are PBEsol's, with its gap widened by 0.66 eV, as much as HSE06 widens it between PBEsol's edges. The atoms' motion adds next to nothing to the permittivity, so the optical phonons set up almost no electric field.", "The Seebeck coefficient and the power factor are from a model with these carriers alone, in which the conductivity is a power of the energy, fitted to the Boltzmann equation's solution. The power factor is the highest within the doping that the model covers, at about 10¹⁹ per cm³. The model leaves out scattering by dopants, screening by their carriers, and phonon drag. In our tests on 19 samples of seven crystals, within the doping that it covers, the model gave 0.3 to 1.4 times the measured Seebeck coefficients, and typically 0.8 times. It gave 1.2 to 6 times four measured power factors. With a third as many wavevectors the power factor is 15% higher. On that mesh the mobility changes the other way, so the difference comes from the model's fitted exponent or the density-of-states mass.", "With PBEsol's own bands (conductivity mass 0.38 mₑ) and electronic permittivity (14.2), the mobility would be about the same. With a third as many wavevectors for the carriers, the mobility is 8% lower, so a finer mesh would probably raise it further.", "The remaining notes are on the crystal's structure and ground state.", "At its size, the gap in r²SCAN is typically 20 to 40% too narrow, by our tests, and can be under half the real one."]}, "run_times": {"this_property": ["ABINIT, PBEsol search for band valleys with its ground state (4 atoms, bands with spin–orbit coupling): 2.1 min on 32 vCPUs (Intel Xeon).", "ABINIT, PBEsol DFPT electron–phonon coupling with its ground state and iterative Boltzmann mobilities (4 atoms, 48-point q-mesh, k-meshes up to 60×60×46 near the band edge, bands with spin–orbit coupling): 69 min on 60 vCPUs (Intel Xeon)."]}}